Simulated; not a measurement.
{"formula": "SrGa2Si2O8", "space_group": "P2_1/c", "property": "doping limits", "method": {"name": "r²SCAN supercells of the charged native defects, at one k-point, corrected for their size, and set against HSE06's band edges", "program": "VASP 6.6.1, with our DFT code for the band edges and the permittivity, and pydefect 0.10.1 for the correction", "known_error": "Where two crystals' limits differed by 0.75 eV or more, the one with the lower value had reached the higher measured carrier density in 26 of 26 p-type pairs, mostly against three oxides, and 36 of 47 n-type ones, and in wide gaps the limits can be too hopeful by 0.7 eV or more."}, "notes": ["The limits are from vacancies of Sr, Ga, Si and O; the vacancy of a whole SiO₄ ion; interstitial Sr, Ga, Si and O; the antisites O on Sr, O on Ga, O on Si, Sr on O, Ga on O, Ga on Sr, Si on O, Si on Sr, Si on Ga, Sr on Ga and Ga on Si. Of the sites of O, only three were calculated. Net charges are in brackets, with any spin. With its electrons paired, each is taken at its usual charges, or, if it has none, at growing charges of both signs, up to one that is too great for it, and beyond 4 only as far as its ions' full charges lead. Unpaired electrons are tried where one of those states has a level for them. A listed state needn't be the defect's stable one anywhere in the gap, and at a high charge may include carriers that the host traps beside it. No molecular ion was calculated as an interstitial. The supercell has 104 atoms, and its images lie 12.2 Å apart. There, at one mean-value k-point, away from Γ, VASP relaxed 184 defect structures with PBEsol, and then, with r²SCAN, each defect's best at each charge that it held. A relaxation stops, often at its first step in the second functional, once it is predicted to gain under 4 meV more in the first or 8 meV in the second, and that gain is counted. One that runs out of steps may have up to 50 meV left. The size correction (after Kumagai and Oba) uses a static permittivity of 6.5 to 7.1 by axis.", "A limit is the Fermi level at which the first of these native defects costs nothing, and says nothing of whether a dopant dissolves or is shallow.", "The remaining notes are on the crystal's structure and ground state.", "The gap in r²SCAN is typically 20 to 30% too narrow, by our tests."], "caution": "Some of these results are doubtful; see the notes after them.", "values": {"host_band_gap_eV": 5.97, "p_type_limit_above_valence_band_eV": 2.27, "n_type_limit_below_conduction_band_eV": null, "growth_for_these_limits": "the best for each doping", "are_only_lower_bounds": true}, "structure": {"cell": {"a": 8.406, "b": 9.512, "c": 9.01, "beta": 90.72}, "sites": [["Sr", "4e", 0.2484, 0.0865, 0.1113], ["Ga", "4e", 0.0731, 0.6902, 0.0534], ["Ga", "4e", 0.4305, 0.0747, 0.7282], ["Si", "4e", 0.0595, 0.0817, 0.7435], ["Si", "4e", 0.4463, 0.7008, 0.062], ["O", "4e", 0.0115, 0.0689, 0.3098], ["O", "4e", 0.0593, 0.6285, 0.6232], ["O", "4e", 0.0635, 0.1932, 0.6074], ["O", "4e", 0.2365, 0.0741, 0.8197], ["O", "4e", 0.2747, 0.6441, 0.0067], ["O", "4e", 0.4261, 0.1965, 0.5727], ["O", "4e", 0.4382, 0.6363, 0.6193], ["O", "4e", 0.4842, 0.0985, 0.3058]], "relaxed_in": "r²SCAN", "starting_structure": "a calculated one from the Materials Project"}, "ground_state": {"method": "r²SCAN", "program": "our DFT code", "energy_above_hull_meV_per_atom": 0, "magnetic_order": "none"}, "notes_on_the_results": {"notes": ["Aligned by the mean electrostatic potential, HSE06's valence-band top lies 0.85 eV below r²SCAN's, and its conduction-band bottom 0.36 eV above r²SCAN's, whose gap is 4.76 eV with the supercell's settings. The chemical potentials are bounded by the crystal's competing phases, calculated in our DFT code with r²SCAN at 0 K, and by O₂ at 1000 K and 1 bar, with free energies from CODATA and the NIST-JANAF tables. Any lower form of its own formula is ignored.", "p-type limit: 2.27 eV, counted from the valence-band top into the gap. With the Fermi level there, Si on Ga (+) costs nothing. This is in the growth that favours p-type doping most, with chemical potentials, counted from the elements at 0 K, of −5.97 eV for Sr, −3.57 eV for Ga, −7.14 eV for Si and −1.10 eV for O, in equilibrium with O₂ gas at 1000 K and 1 bar, solid Ga₂O₃ from the Materials Project and solid Sr₂Ga₂SiO₇ (structure by analogy). The limit depends on how stable solid Sr₂Ga₂SiO₇ really is, for which only a predicted structure was used.", "In that growth, with the Fermi level at the valence-band top, the formation energies, in the order in which the donors would pin it, are −2.27 eV for Si on Ga (+), −3.23 eV for interstitial Sr (2+), −3.44 eV for interstitial Ga (3+), −1.47 eV for the O vacancy (2+), −2.37 eV for Ga on O (5+), −1.83 eV for the SiO₄ vacancy (4+), −0.67 eV for interstitial Ga (2+, spin 1/2), −1.03 eV for interstitial Si (4+), −0.57 eV for Ga on O (4+, spin 1/2), 0.65 eV for the SiO₄ vacancy (3+, spin 1/2), 0.68 eV for Ga on O (3+), 0.76 eV for Sr on O (3+, spin 1/2), 1.42 eV for interstitial Si (3+, spin 1/2), 2.35 eV for Si on O (4+), 1.53 eV for Sr on O (2+), 2.57 eV for Si on Sr (2+), 2.84 eV for Ga on O (2+, spin 1/2), 4.56 eV for Si on O (3+, spin 1/2), 1.80 eV for interstitial Ga (+), 1.87 eV for Ga on Sr (+), 5.78 eV for O on Ga (2+, spin 1/2), 5.88 eV for O on Si (2+), 6.19 eV for Si on O (2+), 5.14 eV for Ga on O (+), 6.47 eV for Si on Sr (+, spin 1/2), 6.53 eV for O on Si (+, spin 1/2), 6.71 eV for O on Ga (+), 7.55 eV for O on Sr (+, spin 1/2) and 10.89 eV for Si on O (+, spin 1/2). For Sr on O (4+), a lower form of Ga on O (5+) and Si on O (6+) there is only a rough estimate from PBEsol, by which each would pin the Fermi level later. Si on Ga (+) has 4 O at 1.63 Å, where Ga had 4 O at 1.80 to 1.84 Å.", "n-type limit: not settled, since a calculation gave no energy for interstitial O (2−), which might pin first. The structures that did settle put it at 0.21 eV or more, counted from the conduction-band bottom into the gap. With the Fermi level at that value, the Sr vacancy (2−) and Ga on Si (−) cost nothing. This is with chemical potentials, counted from the elements at 0 K, of −3.69 eV for Sr, 0.00 eV for Ga, −1.91 eV for Si and −3.59 eV for O, in equilibrium with elemental Ga and solid SrSiO₃ from the Materials Project.", "In that growth, with the Fermi level at the conduction-band bottom, the formation energies, in the order in which the acceptors would pin it, are −0.41 eV for the Sr vacancy (2−), −0.21 eV for Ga on Si (−), 0.22 eV for the Ga vacancy (3−), 1.47 eV for O on Sr (4−), 2.04 eV for the Si vacancy (4−), 2.85 eV for O on Ga (5−), 0.61 eV for Ga on Sr (−), 0.68 eV for Sr on Ga (−), 2.30 eV for Ga on O (3−), 6.05 eV for O on Si (6−), 4.45 eV for O on Ga (4−, spin 1/2), 3.46 eV for O on Sr (3−, spin 1/2), 2.37 eV for Ga on O (2−, spin 1/2), 3.68 eV for the Si vacancy (3−, spin 1/2), 6.49 eV for O on Si (5−, spin 1/2), 4.46 eV for O on Ga (3−), 3.02 eV for the Ga vacancy (2−, spin 1/2), 3.28 eV for Si on O (2−), 6.71 eV for O on Si (4−), 2.59 eV for Ga on O (−), 5.25 eV for O on Sr (2−), 8.26 eV for O on Si (3−, spin 1/2), 6.89 eV for O on Ga (2−, spin 1/2), 4.17 eV for Si on O (−, spin 1/2), 4.67 eV for the Sr vacancy (−, spin 1/2), 9.44 eV for O on Si (2−), 8.54 eV for O on Sr (−, spin 1/2), 9.97 eV for O on Ga (−) and 12.11 eV for O on Si (−, spin 1/2). For a lower form of O on Sr (4−), a lower form of O on Ga (5−) and a lower form of O on Si (6−) there is only a rough estimate from PBEsol, by which each would pin the Fermi level later. Around the Sr vacancy (2−), its 7 nearest O (at first 2.57 to 2.70 Å away) move about 0.1 Å outwards.", "HSE06 often falls short in a gap this wide. DD-RSH-CAM, a hybrid whose exact exchange follows the crystal's screening in r²SCAN, puts the band edges 8.6 eV apart, by our DFT code and without spin–orbit coupling. In oxides that is often 0.5 eV or more too wide. With its edges in place of HSE06's, the same defects would give a p-type limit of 4.15 eV. That can't be trusted across so large a difference, but the limits from HSE06 are probably too hopeful.", "O on Sr (2+), O on Ga (3+), O on Si (4+), O on Si (3+) and Si on Sr (3+) are left out, since each doesn't hold that charge here, and takes electrons from the valence band or from distant atoms. Sr on O (2−), Sr on O (−), Ga on Si (3−), Ga on Si (2−), Si on O (4−) and Si on O (3−) are left out, since each doesn't hold that charge here, and gives electrons to the conduction band or to distant atoms. Whether a defect holds a charge was tested only in PBEsol or r²SCAN, so a state that is left out might be held with the Fermi level between r²SCAN's band edge and HSE06's. A hole or an electron in a wide orbital that is made of a band's own states is taken to move with that band's edge from r²SCAN to HSE06. The formation energies above include that change, which is 0.85 eV for O on Sr (+, spin 1/2) and 0.85 eV for the Sr vacancy (−, spin 1/2).", "The remaining notes are on the crystal's structure and ground state.", "Learned potentials relaxed some other structures of this formula and put them higher, and DFT didn't calculate them, so one may still be lower."]}, "run_times": {"this_property": ["Our DFT code, r²SCAN single point (52 atoms, 16 k-points): 17 s on 16 vCPUs (Intel Xeon).", "Our DFT code, HSE06 single point (52 atoms, 8 k-points): 2.5 min on 32 vCPUs (Intel Xeon).", "Our DFT code, r²SCAN single point with band energies (52 atoms, 36 k-points, bands at 4 k-points): 33 s on 16 vCPUs (Intel Xeon).", "Our DFT code, r²SCAN DFPT Γ-point phonons, permittivity and Born charges with their ground state (52 atoms, 16 k-points, further k-points of its own for the field's response): 5.0 min on 16 vCPUs (Intel Xeon).", "pydefect, finite-size charge corrections, 241 runs: 2 to 4 s each on 4 vCPUs, summing to 9.8 min.", "Our DFT code, r²SCAN DFPT permittivity and Born charges with their ground state (52 atoms, 16 k-points, further k-points of its own for the field's response): 47 s on 16 vCPUs (AMD EPYC).", "Our DFT code, RPA@r²SCAN dielectric matrix at one q-point with its ground state (52 atoms, 1 k-point, 3,005 empty bands, 100 eV screening cutoff): 89 s on 16 vCPUs (AMD EPYC).", "Our DFT code, DD-RSH-CAM single point (52 atoms, 8 k-points): 84 s on 32 vCPUs (AMD EPYC).", "Its runs, timed or not, include those on the perfect crystal, and any on an element, but not those behind its hull of competing phases."]}}